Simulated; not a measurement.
{"formula": "YNiSb", "space_group": "P6_3mc", "property": "orbital make-up of the electronic states", "method": {"name": "r²SCAN, with Löwdin's projections of the states", "program": "our DFT code", "known_error": "In our tests on 61 crystals, our DFT code and VASP agreed within 0.05 eV on a centre and 1 point on a share nine times in ten, but another choice of orbitals often changes a share by 10 to 60% of itself, and typically moves a centre by 0.1 eV, or by 0.3 for an early metal's d and 0.7 for a metal's p."}, "notes": ["Our DFT code projects the states on free atoms' orbitals, made orthogonal by Löwdin's method, and our own script averages over energy, so counts and shares are approximate.", "A shell's centre is the mean energy of the middle 80% of its filled states, over all its element's atoms, and its marks are the means around their 10% and 90% points. Its count includes its share of the bonds, so a formally empty shell has one too.", "Energies are from the Fermi level, and states are counted down to −12 eV, or −17 for Y 4d, Sb 5s and Sb 5p. A shell may have gaps between its marks, so its centre is a mean and needn't be a level. Weight in a distant band can pull a mark far out, and the centre too.", "Densities of states are of both spins, and are converged to about 5%, except beside narrow peaks and in dips. Those at the Fermi level are averaged over about 0.1 eV, so beside a steep edge they take in its tail.", "The rest of the states lies in shells that aren't named, such as most elements' outer s, or in no orbital, as between the atoms. Most metals' empty p shells aren't projected on, so their neighbours' counts and shares take in part of that weight.", "The d shell of Y is wide enough to take in part of the neighbours' states, so its weight in the filled states and at the Fermi level can be too high.", "These states are calculated without spin–orbit coupling, which would split Sb 5p."], "values": {"filled_shells": {"Y 4d": {"electrons_per_atom": 2.3, "centre_eV": -3.05, "lower_mark_eV": null, "upper_mark_eV": -1.0}, "Ni 3d": {"electrons_per_atom": 9.0, "centre_eV": -2.0, "lower_mark_eV": -3.3, "upper_mark_eV": -1.2}, "Sb 5s": {"electrons_per_atom": 1.5, "centre_eV": -10.5, "lower_mark_eV": -11.1, "upper_mark_eV": -8.6}, "Sb 5p": {"electrons_per_atom": 3.8, "centre_eV": -3.86, "lower_mark_eV": -5.5, "upper_mark_eV": -1.5}}, "states_at_the_fermi_level_per_eV_per_atom": 0.092, "mean_states_per_eV_per_atom_in_ranges_from_the_fermi_level": {"−1.5 to 0 eV": 0.59, "−0.3 to 0 eV": 0.04, "0 to 0.3 eV": 0.25, "0 to 1.5 eV": 0.49}, "shares_at_the_fermi_level_percent": {"Y 4d": 43, "Ni 3d": 29, "Sb 5p": 22, "Sb 5s": 1, "the rest": 5}, "states_at_the_fermi_level_per_eV_per_atom_of_its_element": {"Y 4d": 0.12, "Ni 3d": 0.079, "Sb 5s": 0.003, "Sb 5p": 0.06}}, "structure": {"cell": {"a": 4.39, "c": 7.351}, "sites": [["Y", "2a", 0, 0, 0], ["Ni", "2b", "1/3", "2/3", 0.1624], ["Sb", "2b", "1/3", "2/3", 0.762]], "relaxed_in": "r²SCAN", "starting_structure": "a calculated one from the Open Quantum Materials Database"}, "ground_state": {"method": "r²SCAN", "program": "our DFT code", "energy_above_hull_meV_per_atom": 72, "magnetic_order": "none"}, "notes_on_the_results": {"notes": ["Part of Y 4d lies far down, among the s bands, which pull its lower mark down to −7.9 eV, so that isn't given as a value.", "Within 1.5 eV of the Fermi level the density of states, per eV and atom and averaged over about 0.1 eV, is highest (1.66) at the lower end of that range. Within 1.5 eV of the Fermi level it is lowest (0.035) at −0.15 eV.", "The remaining notes are on the crystal's structure and ground state.", "The crystal lies 72 meV per atom above another structure of this formula, a measured one (COD 1523479) in space group F-43m."]}, "run_times": {"this_property": ["Our DFT code, r²SCAN single point with density of states (6 atoms, 405 k-points, 2,601-point k-mesh for the density of states): 64 s on 4 vCPUs (Intel Xeon)."]}}